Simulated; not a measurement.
{"formula": "La7Rh4Pd", "space_group": "Cm", "property": "orbital make-up of the electronic states", "method": {"name": "r²SCAN, with Löwdin's projections of the states", "program": "our DFT code", "known_error": "In our tests on 61 crystals, our DFT code and VASP agreed within 0.05 eV on a centre and 1 point on a share nine times in ten, but another choice of orbitals often changes a share by 10 to 60% of itself, and typically moves a centre by 0.1 eV, or by 0.3 for an early metal's d and 0.7 for a metal's p."}, "notes": ["Our DFT code projects the states on free atoms' orbitals, made orthogonal by Löwdin's method, and our own script averages over energy, so counts and shares are approximate.", "A shell's centre is the mean energy of the middle 80% of its filled states, over all its element's atoms, and its marks are the means around their 10% and 90% points. Its count includes its share of the bonds, so a formally empty shell has one too.", "Energies are from the Fermi level, and states are counted down to −12 eV, or −17 for La 5d. A shell may have gaps between its marks, so its centre is a mean and needn't be a level. Weight in a distant band can pull a mark far out, and the centre too.", "Densities of states are of both spins, and are converged to about 5%, except beside narrow peaks and in dips. Those at the Fermi level are averaged over about 0.1 eV, so beside a steep edge they take in its tail.", "The rest of the states lies in shells that aren't named, such as most elements' outer s, or in no orbital, as between the atoms. Most metals' empty p shells aren't projected on, so their neighbours' counts and shares take in part of that weight.", "The d shell of La is wide enough to take in part of the neighbours' states, so its weight in the filled states and at the Fermi level can be too high.", "The f shell of La is empty in the free atom, so its count is mixed in from other states, and its weight in the filled states and at the Fermi level depends much on the projection."], "structure": {"cell": {"a": 13.818, "b": 4.055, "c": 12.481, "beta": 104.77}, "sites": [["La", "2a", 0, 0, 0], ["La", "2a", 0.0795, 0, 0.3025], ["La", "2a", 0.2312, 0, 0.8588], ["La", "2a", 0.388, 0, 0.4087], ["La", "2a", 0.4821, 0, 0.7129], ["La", "2a", 0.6904, 0, 0.5656], ["La", "2a", 0.78, 0, 0.1431], ["Rh", "2a", 0.0428, 0, 0.5466], ["Rh", "2a", 0.43, 0, 0.1694], ["Rh", "2a", 0.6204, 0, 0.9298], ["Rh", "2a", 0.7339, 0, 0.3553], ["Pd", "2a", 0.8521, 0, 0.779]], "relaxed_in": "r²SCAN", "starting_structure": "a calculated one from the Alexandria database"}, "values": {"filled_shells": {"La 5d": {"electrons_per_atom": 2.0, "centre_eV": -2.03, "lower_mark_eV": -3.5, "upper_mark_eV": -0.3}, "La 4f": {"electrons_per_atom": 0.2, "centre_eV": -2.1, "lower_mark_eV": -3.3, "upper_mark_eV": -0.4}, "Rh 4d": {"electrons_per_atom": 8.4, "centre_eV": -2.52, "lower_mark_eV": -3.2, "upper_mark_eV": -1.9}, "Pd 4d": {"electrons_per_atom": 9.2, "centre_eV": -3.77, "lower_mark_eV": -4.0, "upper_mark_eV": -3.1}}, "states_at_the_fermi_level_per_eV_per_atom": 0.7, "mean_states_per_eV_per_atom_in_ranges_from_the_fermi_level": {"−1.5 to 0 eV": 0.49, "−0.3 to 0 eV": 0.57, "0 to 0.3 eV": 0.75, "0 to 1.5 eV": 1.16}, "shares_at_the_fermi_level_percent": {"La 5d": 65, "Rh 4d": 7, "La 4f": 6, "Pd 4d": 1, "the rest": 21}, "states_at_the_fermi_level_per_eV_per_atom_of_its_element": {"La 5d": 0.78, "La 4f": 0.074, "Rh 4d": 0.14, "Pd 4d": 0.059}}, "ground_state": {"method": "r²SCAN", "program": "our DFT code", "energy_above_hull_meV_per_atom": 34, "magnetic_order": "none"}, "notes_on_the_results": {"notes": ["Within 1.5 eV of the Fermi level the density of states, per eV and atom and averaged over about 0.1 eV, is highest (1.79) at the upper end of that range. Within 1.5 eV of the Fermi level it is lowest (0.23) at −1.10 eV."]}, "run_times": {"this_property": ["Our DFT code, r²SCAN single point with density of states (12 atoms, 243 k-points, 1,734-point k-mesh for the density of states): 2.9 min on 16 vCPUs (AMD EPYC)."]}}